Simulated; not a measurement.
{"formula": "Sc3Ir2In", "space_group": "P4/mmm", "property": "plasma frequency and Fermi velocity", "method": {"name": "r²SCAN", "program": "The DFT code and BoltzTraP2 26.3.1", "known_error": "In our tests on 28 metals, its plasma frequencies missed the measured ones by 13% in the median and were mostly too high, most of all in the magnets Fe and FeSn, at 1.7 and 2.6 times the measured."}, "notes": ["BoltzTraP2 interpolated the bands from 455 irreducible k-points. The sums over the Fermi surface are at 300 K, without spin–orbit coupling. The plasma frequency is Drude's, unscreened. All electrons are taken to have one mean free path λ, which isn't calculated. Correlations that make electrons heavier are left out."], "values": {"plasma_frequency_eV": 3.75, "rms_fermi_velocity_1e5_m_per_s": 5.58, "resistivity_times_mean_free_path_1e-16_ohm_m2": 20.8, "lowest_plasma_frequency_eV": 3.37, "highest_plasma_frequency_eV": 4.4, "resistivity_times_mean_free_path_along_best_axis_1e-16_ohm_m2": 14.8, "resistivity_times_mean_free_path_along_worst_axis_1e-16_ohm_m2": 25.9}, "structure": {"cell": {"a": 3.135, "c": 11.409}, "sites": [["Sc", "1a", 0, 0, 0], ["Sc", "2g", 0, 0, 0.2932], ["Ir", "2h", 0.5, 0.5, 0.1497], ["In", "1d", 0.5, 0.5, 0.5]], "relaxed_in": "r²SCAN", "starting_structure": "a calculated one from the Alexandria database"}, "ground_state": {"method": "r²SCAN", "program": "dft", "energy_above_hull_meV_per_atom": 0, "magnetic_order": "none"}, "notes_on_the_results": {"notes": ["The plasma frequency is 3.37 eV in the ab plane and 4.40 along c, with a root mean square of 3.75. On their own k-mesh, these sums have 0.32 states per eV and atom at the Fermi level.", "The resistivity times λ is 25.9 × 10⁻¹⁶ Ω m² in the ab plane and 14.8 along c, with a harmonic mean of 20.8."]}, "run_times": {"this_property": ["r²SCAN single point with band energies, 2 runs (6 atoms, 392 k-points): 13 s (bands at 84 k-points) and 14 s (bands at 180 k-points) on 4 vCPUs (AMD EPYC).", "r²SCAN single point with band energies, 3 runs (6 atoms, 392 k-points): from 8 s (bands at 320 k-points) to 12 s (bands at 455 k-points) on 16 vCPUs (AMD EPYC), summing to 29 s.", "BoltzTraP2, band interpolation and Boltzmann transport, 3 runs (6 atoms, 5 bands): from 16 s (180 irreducible k-points) to 18 s (84 irreducible k-points) on 4 vCPUs (AMD EPYC), summing to 51 s.", "Together these used 13 vCPU-minutes."]}}